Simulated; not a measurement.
{"fragment": "Ti(N(CH3)2)2(NH2)Cl", "formula": "TiC4H14N3Cl", "face": "TiN(100)", "about": "Part of a network of reactions for the thermal atomic layer deposition of TiN on itself. The slab was cut from the crystal at rev-vdW-DF2's lattice (a = 4.230 Å), and is 6.4 Å thick, with its lowest 50% of atoms held and N and Ti outermost. In rev-vdW-DF2 it had the lowest surface energy of 6 endings with the film's own formula, of 6 low-index faces that aren't polar, each in its smallest cell. In rev-vdW-DF2's tests of this slab with Cl, CO and an adatom, a finer k-mesh than the energies' moved an energy of adsorption by up to 0.03 eV (1.4%), a wider cell (where the site was the same) by 0.010 eV (0.5%), and more held layers by 0.12 eV (6.2%), where the percentages are of those energies' mean size. Its low work function can bring the program's warning of density in the vacuum, but 7.5 Å more vacuum moved the energies of NH₃, NH₂ and Br by under 0.001 eV (0.1% of their binding). Vibrations are taken on a rigid slab, so by the reduced mass the stretch of a bond to one of its N, other than H's, can be a quarter or more too low.", "method": "Plane-wave PAW DFT. rev-vdW-DF2 made the structures and vibrations, from starts that learned potentials proposed, and r²SCAN+rVV10, optB88-vdW and RPBE are single points on those structures. optB88-vdW is close kin to rev-vdW-DF2, so their agreement shows little, and RPBE has no dispersion, so it binds large fragments too weakly. A star marks what is adsorbed. Each fragment is alone in its cell on a clean face, where a film that grows is crowded and rough. Energies are electronic, with no zero-point energy unless they say so. The slab is Ti48N48, with its lowest 48 atoms held, in a cell of 1.07 nm² by 25 Å, with a dipole correction. Its k-mesh is 2×2 shifted for structures and 3×3 for energies, which are extrapolated from a Gaussian smearing of 0.2 eV. Each energy had a search for lower electronic states. rev-vdW-DF2's also tested for a magnet, and the other methods have spin only where it found one. Free molecules and solids were relaxed in rev-vdW-DF2 too, in cells and meshes of their own, and each method has one cutoff for them and the slab. Atoms count as bonded within 1.22 times the sum of their covalent radii plus 0.1 Å, and hollows of different stacking aren't told apart. Wavenumbers are with the slab held still, so by the reduced mass the stretch of a bond to one of its atoms is too low, by up to about half where that atom is much the lighter.", "search": "The learned potential PET-MAD relaxed 112 starts, which were made by docking it at random sites. It then tried 96 changes to the lowest. Another learned potential relaxed 144 more starts. DFT relaxed 2 of the proposed structures.", "known_errors": ["Against 9 binding energies of H, O and small molecules on Ru, Rh and Ir, derived from measurements, the mean absolute error was 0.33 eV (29% of the mean size) in rev-vdW-DF2, 0.49 (43%) in r²SCAN+rVV10, 0.33 (29%) in optB88-vdW and 0.29 (25%) in RPBE. In rev-vdW-DF2, all of them were too strong. RPBE's error is mostly that of NH₃ and two alkanes, which it binds too weakly or not at all. In rev-vdW-DF2, 7 differences between them of over 0.2 eV (0.61 on average) were 25% off, and 100% had the right sign. So rev-vdW-DF2 missed our pass mark (0.2 eV and 25%, with differences under 50% off and 85% right in sign). Trends between faces are barely tested. No measured case had a halogen, a precursor or a large ligand, or was on Mo or a compound.", "In all 26 whole reactions that were checked against tabulated enthalpies (of metal halides, carbonyls and RuO₄), all four methods put the way from the gaseous precursor to the film too far uphill, by a mean 1.6 to 1.9 eV a molecule (47% to 57% of the mean size). Their spread doesn't show this error, and how it's shared among the steps is unknown.", "A random 75 early fragments were searched again, about three times as hard and from another seed. In rev-vdW-DF2 that found a state over 0.1 eV lower (3% of a mean formation energy) in 6 of them, by at most 0.8 eV. The larger ones among them had had about 50 to 65 starts on PET-MAD, where later ones have 112."], "first_starts_that_became_something_else_on_PET-MAD": {"Ti(N(CH3)2)2Cl* + NH2*": 1}, "formation_energy_eV": {"reaction": "Ti(solid) + 4 CH4(g) + 3 NH3(g) + HCl(g) → Ti(N(CH3)2)2(NH2)Cl* + 6 H2(g)", "rev-vdW-DF2": -2.45, "r²SCAN+rVV10": -2.68, "optB88-vdW": -2.98, "RPBE": 1.31, "range": "4.29 eV, 182% of their mean size (0.53 eV without RPBE)", "signs": "differ, but only by RPBE's"}, "in_rev-vdW-DF2": {"bonded": "Ti to 1 N and 4 Ti; N to 1 Ti (×3); Cl to 1 Ti", "bonds_to_the_slab_Å": {"Ti1–N(s)": [1.93], "Ti1–Ti(s)": [2.94, 2.94, 2.94, 3.01], "N6–Ti(s)": [2.23], "N15–Ti(s)": [2.23], "Cl20–Ti(s)": [2.58], "N21–Ti(s)": [2.21]}, "own_bonds_Å": {"Ti1–N6": 2.19, "C2–N6": 1.48, "N6–C7": 1.47, "Ti1–N15": 2.19, "C11–N15": 1.47, "N15–C16": 1.47, "Ti1–Cl20": 2.4, "Ti1–N21": 2.05}, "bader_charge_e": -0.7, "bader_charges_e": {"Ti1": 1.79, "C2": 0.3, "N6": -1.15, "C7": 0.31, "C11": 0.31, "N15": -1.15, "C16": 0.3, "Cl20": -0.69, "N21": -1.26}, "work_function_eV": {"clean": 3.17, "with_it": 3.17}, "d_band_centre_of_the_bonded_atoms_when_clean_eV": 0.79, "largest_move_of_a_slab_atom_Å": 0.17, "wavenumbers_cm-1": "84 93 99 142 157 159 162 182 194 206 239 244 259 266 269 278 299 312 321 327 371 374 409 423 495 516 525 541 579 621 900 908 1009 1010 1062 1063 1084 1086 1109 1112 1188 1188 1363 1364 1392 1394 1420 1421 1436 1437 1441 1444 1451 1474 1523 2822 2826 2829 2833 2877 2879 2886 2888 3017 3018 3067 3067 3398 3470", "poses_and_their_eV_above_it_on_the_structures_mesh": [["Ti to 1 N and 4 Ti; N to 1 Ti (×3); Cl to 1 Ti", 0.0], ["Ti to 1 N and 4 Ti; N to 1 Ti (×2); Cl to 1 Ti", 0.51]], "structure_Å": "Ti1 0.00 0.00 1.99; C2 0.56 3.05 2.82; H3 0.59 2.96 3.93; H4 0.28 4.10 2.60; H5 1.56 2.85 2.43; N6 -0.44 2.13 2.24; C7 -1.72 2.58 2.81; H8 -2.58 2.09 2.33; H9 -1.85 3.67 2.64; H10 -1.77 2.42 3.90; C11 -0.61 -3.04 2.80; H12 -0.31 -4.10 2.64; H13 -1.59 -2.91 2.33; H14 -0.71 -2.91 3.90; N15 0.41 -2.14 2.24; C16 1.68 -2.60 2.82; H17 2.53 -2.04 2.43; H18 1.83 -3.68 2.60; H19 1.68 -2.50 3.93; Cl20 2.29 0.46 2.54; N21 -2.00 -0.40 2.21; H22 -2.29 -1.29 2.62; H23 -2.61 0.32 2.61; Ti(s) 0.45 -2.13 0.01; Ti(s) -0.41 2.14 0.01; Ti(s) 2.18 0.44 -0.04; Ti(s) -2.12 -0.43 0.00; N(s) 0.03 0.01 0.06"}, "run_times": ["a search for a fragment's poses with the learned potential PET-MAD (119 atoms): 880 s on 16 vCPUs (Intel Xeon).", "relaxations with a learned potential, and not DFT (119 atoms): 21 s on one shared H100.", "rev-vdW-DF2 relaxation of a slab, 3 runs (96 to 119 atoms): 72 to 413 s each on 16 vCPUs (AMD EPYC, Intel Xeon).", "rev-vdW-DF2 single point on a slab, with a search for lower electronic states, 3 runs (96 to 119 atoms): 53 to 1,025 s each on 16 vCPUs (AMD EPYC, Intel Xeon).", "r²SCAN+rVV10 single point on a slab, with a search for lower electronic states, 2 runs (96 to 119 atoms): 141 to 398 s each on 16 vCPUs (AMD EPYC).", "optB88-vdW single point on a slab, with a search for lower electronic states, 2 runs (96 to 119 atoms): 53 to 248 s each on 16 vCPUs (AMD EPYC, Intel Xeon).", "RPBE single point on a slab, with a search for lower electronic states, 2 runs (96 to 119 atoms): 78 to 125 s each on 16 vCPUs (Intel Xeon).", "rev-vdW-DF2 force constants of an adsorbate by finite differences in the DFT code, 4 runs (119 atoms): 578 to 1,978 s each on 16 vCPUs (AMD EPYC, Intel Xeon)."]}